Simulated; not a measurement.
{"formula": "Ba6Au3P", "space_group": "P2_1/c", "property": "orbital make-up of the electronic states", "method": {"name": "r²SCAN, with Löwdin's projections of the states", "program": "our DFT code", "known_error": "In our tests on 61 crystals, our DFT code and VASP agreed within 0.05 eV on a centre and 1 point on a share nine times in ten, but another choice of orbitals often changes a share by 10 to 60% of itself, and typically moves a centre by 0.1 eV, or by 0.3 for an early metal's d and 0.7 for a metal's p."}, "notes": ["Our DFT code projects the states on free atoms' orbitals, made orthogonal by Löwdin's method, and our own script averages over energy, so counts and shares are approximate.", "A shell's centre is the mean energy of the middle 80% of its filled states, over all its element's atoms, and its marks are the means around their 10% and 90% points. Its count includes its share of the bonds, so a formally empty shell has one too.", "Energies are from the Fermi level, and states are counted down to −12 eV, or −17 for Ba 5p and P 3p. A shell may have gaps between its marks, so its centre is a mean and needn't be a level. Weight in a distant band can pull a mark far out, and the centre too.", "Densities of states are of both spins, and are converged to about 5%, except beside narrow peaks and in dips. Those at the Fermi level are averaged over about 0.1 eV, so beside a steep edge they take in its tail.", "The rest of the states lies in shells that aren't named, such as most elements' outer s, or in no orbital, as between the atoms. Most metals' empty p shells aren't projected on, so their neighbours' counts and shares take in part of that weight.", "The empty d shell of Ba is projected on for the shares, and not for the counts.", "The d shell of Ba is wide enough to take in part of the neighbours' states, so its weight at the Fermi level can be too high.", "These states are calculated without spin–orbit coupling, which would split Au 5d and Ba 5p."], "values": {"filled_shells": {"Ba 5p": {"electrons_per_atom": 6.0, "centre_eV": -14.33, "lower_mark_eV": -14.6, "upper_mark_eV": -14.2}, "Au 5d": {"electrons_per_atom": 9.9, "centre_eV": -4.53, "lower_mark_eV": -4.9, "upper_mark_eV": -4.3}, "P 3p": {"electrons_per_atom": 5.0, "centre_eV": -1.95, "lower_mark_eV": -2.6, "upper_mark_eV": -1.2}}, "states_at_the_fermi_level_per_eV_per_atom": 0.64, "mean_states_per_eV_per_atom_in_ranges_from_the_fermi_level": {"−1.5 to 0 eV": 0.4, "−0.3 to 0 eV": 0.74, "0 to 0.3 eV": 0.7, "0 to 1.5 eV": 1.1}, "shares_at_the_fermi_level_percent": {"Ba 5d": 62, "P 3p": 4, "Au 5d": 1, "the rest": 32}, "states_at_the_fermi_level_per_eV_per_atom_of_its_element": {"Ba 5d": 0.66, "Au 5d": 0.023, "P 3p": 0.27}}, "structure": {"cell": {"a": 7.97, "b": 8.695, "c": 14.25, "beta": 122.65}, "sites": [["Ba", "4e", 0.1092, 0.1773, 0.426], ["Ba", "4e", 0.2504, 0.6906, 0.423], ["Ba", "4e", 0.4075, 0.0541, 0.2566], ["Au", "2a", 0, 0, 0], ["Au", "4e", 0.1889, 0.1048, 0.7395], ["P", "2d", 0.5, 0, 0.5]], "relaxed_in": "r²SCAN", "starting_structure": "a calculated one from the Alexandria database"}, "ground_state": {"method": "r²SCAN", "program": "our DFT code", "energy_above_hull_meV_per_atom": 61, "magnetic_order": "none"}, "notes_on_the_results": {"notes": ["Within 1.5 eV of the Fermi level the density of states, per eV and atom and averaged over about 0.1 eV, is highest (1.46) at +0.95 eV. Unaveraged, it is under 0.002, as in a gap or a very light band, from about −1.74 to −1.24 eV."]}, "run_times": {"this_property": ["Our DFT code, r²SCAN single point with density of states, 2 runs (20 atoms, 60 k-points, 432-point k-mesh for the density of states): 3.6 to 4.6 min each on 16 vCPUs (Intel Xeon).", "Of these, the runs added for the analysis of the shells (methods run: r²SCAN) used 73 vCPU-minutes.", "Of these, the runs added for the analysis of the Fermi level (methods run: r²SCAN) used 58 vCPU-minutes.", "A calculation may also rest on runs that weren't added for it."]}}